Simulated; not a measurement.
{"material": "amorphous SiO₂/largely crystalline HfO₂ with an oxide layer of 75% Ce and 25% Ac", "family": "dipole layers between amorphous silica and largely crystalline hafnia", "design": {"dopant": "Ac", "codopant": "Ce", "share": 75}, "added_cations_1e14_per_cm2": {"Ac": 1.81, "Ce": 5.44}, "method": "Learned potentials made this structure. NEP89 quenched the two films, and PET-MAD relaxed them, and then, with every mass set to 25 u, melted the middle of the stack at 5000 K, held it at 3200 K for 4.5 ps, cooled it to 1400 K in 9 ps and then to 100 K, and relaxed it. r²SCAN at 500 eV (PAW, Γ point, dipole correction) then relaxed it for up to 12 steps, towards 0.12 eV/Å. Atoms tagged 0 stayed where the potentials put them, and those tagged 2 moved as one body. The undoped stacks' and crystalline oxides' values were calculated beforehand in the DFT code, with the same PAW files. A threshold shift is the vacuum step of a blank, which is the same stack with a layer of HfO₂, less this stack's.", "check_against_measurements": "This method missed its check: for six elements, differences between mean shifts were 0.32 V off, where 0.25 was allowed and predicting no change gives 0.44. That supports a large change's direction, and not its size. The other quantities are unchecked. No measured shift was compared for Ac. No measured shift was compared for Ce.", "limits": "There is no silicon channel, gate metal or fixed charge, and the layer was put at the interface by hand. The potentials have no explicit long-range electrostatics. PET-MAD's energies favour large dipoles more than r²SCAN's do, so it probably exaggerates differences between layers. The slab's free faces can set its gap. The melt's height is fixed by an assumed volume for each oxide, which the added thickness mostly repeats.", "note": "This is one small glass. Its step scatters from glass to glass by 0.6 to 1.2 V, depending on the layer, so only the mean of many is a prediction. A state's shares are as the DFT code divides it among the atoms, and another division would give other shares.", "zero_of_the_shifts": "The blank only adds HfO₂ to HfO₂, which should shift nothing, yet its vacuum step lies 0.26 ± 0.05 V from that of the stack with no layer, for an unknown cause. So the zero of these shifts is unsure by about that much, and those from the blank were mostly more negative than the measured ones.", "threshold_shift_of_all_cells_V": {"mean": -0.595, "standard_error": 0.069, "cells": 121, "mean_from_the_stack_with_no_layer": -0.328}, "r2SCAN": {"vacuum_step_hafnia_less_silica_eV": -0.209, "slab_gap_eV": 0.825, "highest_filled_state_shares": {"O": 0.95, "Si": 0.0, "Hf": 0.04, "Ce": 0.01, "Ac": 0.0}, "lowest_empty_state_shares": {"O": 0.03, "Si": 0.0, "Hf": 0.0, "Ce": 0.97, "Ac": 0.0}, "threshold_shift_V": -1.79, "largest_force_left_eV_per_angstrom": 0.102, "dopants": {"Ac": {"effective_coordination_number": 6.48, "oxygen_bond_angstrom": 2.563, "share_of_its_oxygens_on_Si": 0.36, "share_of_its_oxygens_on_Hf": 0.79}, "Ce": {"effective_coordination_number": 5.34, "oxygen_bond_angstrom": 2.224, "share_of_its_oxygens_on_Si": 0.27, "share_of_its_oxygens_on_Hf": 0.73}}, "Si_O_Si_bridges": 43, "oxygens_on_one_Si": 10, "O_O_bonds": 0}, "HSE06_on_that_structure": {"vacuum_step_hafnia_less_silica_eV": -0.132, "slab_gap_eV": 2.21}, "structure_from_the_learned_potentials": {"cell_angstrom": [10.5, 10.5, 29.0], "elements": "O O O O Si O O Si O O O Si O O Si O O Si O O O O O O O O O O Si O Si O Si O O Si O Si O O O O Si O Si O O Si O O Si Si Si O O Si O O O O O Si Si O Si Si O Si Si Si O O O O O O O O O O O Hf Hf O Hf Hf O O O O O O O O O O O O O Hf O Hf O Hf O O O Hf O O O O Hf O O O O O Hf O Hf O Hf Hf Hf Hf Hf Hf Hf Hf O O O Hf Hf O O Hf O O O Hf O Hf O Ce O O O O O O O O O Ce O Ce O Ac Ce Ac O Ce O Ce O", "tags": "10111101010011110011001101001001100010001001010101010111000000010100100111211111222121211122212122222212121112221111221211211111212212222222111211111111111111111111111", "positions_angstrom": [[2.274, 1.3, 11.938], [8.316, 8.392, 5.26], [7.824, 2.6, 11.961], [0.818, 9.465, 12.273], [1.069, 0.342, 11.428], [9.311, 5.285, 12.473], [6.318, 6.711, 5.082], [6.397, 2.042, 11.56], [1.421, 1.264, 5.335], [6.381, 0.99, 10.285], [6.534, 1.057, 5.76], [5.37, 5.598, 5.773], [4.647, 9.6, 10.076], [3.983, 5.028, 9.429], [0.455, 5.18, 12.563], [5.771, 1.529, 13.019], [9.181, 1.003, 5.402], [1.27, 0.757, 8.632], [7.669, 7.421, 11.915], [4.067, 1.294, 14.93], [0.269, 9.429, 5.536], [5.67, 9.144, 5.568], [0.723, 3.946, 11.424], [3.399, 7.528, 8.862], [2.613, 5.385, 7.376], [6.887, 5.262, 11.392], [7.86, 4.992, 7.938], [8.038, 2.604, 7.118], [6.158, 6.687, 11.846], [3.978, 0.631, 5.536], [2.709, 4.539, 5.992], [9.122, 6.105, 9.962], [4.018, 8.135, 10.242], [3.137, 3.019, 6.289], [5.168, 0.045, 7.834], [8.206, 8.943, 8.16], [1.256, 10.246, 9.866], [0.126, 0.5, 5.919], [1.202, 4.577, 5.4], [2.591, 0.856, 7.706], [10.262, 1.389, 11.274], [9.595, 8.329, 7.582], [6.825, 8.054, 5.843], [7.33, 9.264, 9.52], [2.78, 1.459, 6.204], [1.236, 2.293, 9.403], [8.992, 4.563, 5.598], [8.341, 6.015, 11.396], [10.44, 6.802, 5.608], [2.359, 6.293, 16.108], [10.389, 5.257, 6.081], [1.71, 8.087, 12.472], [3.793, 6.082, 8.217], [0.695, 4.644, 14.067], [9.408, 3.535, 9.59], [5.36, 2.133, 14.478], [3.939, 5.173, 5.104], [8.042, 10.459, 7.595], [7.034, 8.044, 7.472], [0.086, 0.824, 7.531], [4.993, 6.322, 7.174], [9.786, 8.22, 5.966], [7.77, 4.099, 6.588], [0.975, 6.641, 12.098], [9.235, 4.966, 8.807], [5.945, 10.245, 9.352], [6.305, 4.276, 5.93], [5.329, 0.082, 6.211], [0.034, 2.779, 10.453], [7.97, 1.132, 6.483], [10.423, 5.112, 7.715], [5.262, 7.192, 10.624], [1.988, 3.241, 15.976], [9.966, 3.344, 20.221], [5.848, 6.811, 23.864], [7.612, 1.557, 18.227], [10.074, 6.795, 20.317], [7.288, 3.313, 20.049], [7.304, 10.292, 20.044], [4.774, 10.316, 20.149], [8.61, 1.56, 22.102], [1.89, 8.557, 23.491], [4.477, 10.308, 22.391], [4.757, 1.711, 18.244], [9.724, 3.31, 22.391], [6.14, 5.022, 19.778], [5.889, 5.054, 21.908], [0.43, 1.711, 14.431], [7.634, 5.034, 15.252], [7.302, 4.582, 17.889], [8.29, 6.806, 23.917], [3.038, 10.307, 23.915], [3.362, 5.058, 22.103], [1.996, 10.248, 19.828], [0.597, 6.81, 23.863], [2.014, 3.276, 20.187], [5.848, 3.307, 23.866], [0.64, 8.556, 21.906], [3.038, 3.307, 23.918], [1.89, 5.057, 23.49], [8.289, 10.307, 23.915], [7.142, 8.556, 23.492], [2.062, 4.776, 18.135], [1.891, 1.555, 23.491], [2.035, 6.761, 19.818], [0.639, 5.058, 21.904], [4.779, 8.524, 18.144], [0.814, 8.443, 19.762], [4.723, 3.29, 20.298], [3.361, 1.559, 22.102], [8.612, 8.557, 22.102], [8.61, 5.058, 22.1], [0.771, 4.904, 16.423], [4.761, 3.722, 14.623], [9.821, 3.263, 16.442], [9.983, 10.277, 20.221], [8.289, 3.309, 23.918], [5.888, 1.549, 21.909], [3.41, 3.239, 18.733], [0.638, 1.549, 21.907], [6.111, 4.38, 16.184], [4.746, 6.707, 20.172], [7.141, 1.556, 23.493], [6.16, 8.577, 19.686], [0.554, 1.488, 16.5], [0.787, 5.117, 19.834], [0.932, 1.5, 19.891], [8.764, 3.242, 18.54], [4.476, 3.309, 22.395], [6.179, 1.517, 19.774], [3.038, 6.807, 23.916], [5.889, 8.555, 21.908], [10.047, 8.547, 18.195], [9.727, 10.308, 22.389], [7.141, 5.057, 23.493], [3.361, 8.558, 22.101], [0.598, 3.309, 23.86], [4.476, 6.809, 22.392], [5.848, 10.309, 23.864], [0.597, 10.308, 23.863], [2.121, 8.452, 17.929], [8.756, 10.291, 18.476], [5.287, 6.68, 13.174], [9.727, 6.808, 22.389], [10.3, 6.708, 15.948], [3.294, 3.548, 10.738], [9.787, 10.397, 16.432], [5.054, 6.116, 15.988], [5.208, 3.047, 11.053], [10.043, 5.074, 18.18], [2.926, 8.179, 11.414], [6.672, 2.4, 15.41], [3.024, 4.355, 12.67], [4.793, 4.702, 18.157], [1.967, 10.452, 16.219], [3.546, 6.68, 18.131], [2.098, 1.728, 18.132], [3.472, 10.345, 18.148], [7.369, 8.922, 17.972], [8.736, 3.157, 14.097], [0.864, 8.616, 16.068], [8.32, 6.83, 17.345], [7.176, 6.748, 19.546], [2.385, 2.44, 14.044], [2.175, 7.952, 13.998], [3.69, 5.958, 14.361], [10.102, 1.565, 18.375]]}, "structure_after_r2SCAN": {"cell_angstrom": [10.5, 10.5, 29.0], "elements": "O O O O Si O O Si O O O Si O O Si O O Si O O O O O O O O O O Si O Si O Si O O Si O Si O O O O Si O Si O O Si O O Si Si Si O O Si O O O O O Si Si O Si Si O Si Si Si O O O O O O O O O O O Hf Hf O Hf Hf O O O O O O O O O O O O O Hf O Hf O Hf O O O Hf O O O O Hf O O O O O Hf O Hf O Hf Hf Hf Hf Hf Hf Hf Hf O O O Hf Hf O O Hf O O O Hf O Hf O Ce O O O O O O O O O Ce O Ce O Ac Ce Ac O Ce O Ce O", "tags": "10111101010011110011001101001001100010001001010101010111000000010100100111211111222121211122212122222212121112221111221211211111212212222222111211111111111111111111111", "positions_angstrom": [[2.292, 1.094, 11.79], [8.316, 8.392, 5.26], [7.972, 2.651, 11.629], [0.841, 9.246, 12.174], [1.052, 0.153, 11.353], [9.319, 5.13, 12.504], [6.318, 6.711, 5.082], [6.526, 2.051, 11.391], [1.421, 1.264, 5.335], [6.401, 1.057, 10.094], [6.534, 1.057, 5.76], [5.37, 5.598, 5.773], [4.662, 9.6, 10.098], [4.027, 5.016, 9.41], [0.449, 4.95, 12.575], [6.188, 1.401, 12.885], [9.181, 1.003, 5.402], [1.27, 0.757, 8.632], [7.753, 7.332, 11.964], [4.09, 0.875, 14.412], [0.269, 9.429, 5.536], [5.67, 9.144, 5.568], [0.708, 3.776, 11.396], [3.432, 7.528, 8.861], [2.613, 5.385, 7.376], [6.906, 5.226, 11.324], [7.86, 4.992, 7.938], [8.038, 2.604, 7.118], [6.222, 6.659, 11.814], [3.978, 0.631, 5.536], [2.709, 4.539, 5.992], [9.175, 6.055, 10.001], [4.077, 8.107, 10.242], [3.137, 3.019, 6.289], [5.168, 0.045, 7.834], [8.206, 8.943, 8.16], [1.234, 10.14, 9.772], [0.126, 0.5, 5.919], [1.202, 4.577, 5.4], [2.591, 0.856, 7.706], [10.25, 1.228, 11.221], [9.595, 8.329, 7.582], [6.825, 8.054, 5.843], [7.331, 9.249, 9.524], [2.78, 1.459, 6.204], [1.21, 2.24, 9.404], [8.992, 4.563, 5.598], [8.387, 5.911, 11.434], [10.44, 6.802, 5.608], [2.439, 5.677, 15.899], [10.389, 5.257, 6.081], [1.748, 7.877, 12.435], [3.793, 6.082, 8.217], [0.694, 4.21, 13.992], [9.433, 3.494, 9.507], [5.387, 1.794, 14.259], [3.939, 5.173, 5.104], [8.042, 10.459, 7.595], [7.034, 8.044, 7.472], [0.086, 0.824, 7.531], [4.993, 6.322, 7.174], [9.786, 8.22, 5.966], [7.77, 4.099, 6.588], [1.016, 6.409, 12.117], [9.235, 4.966, 8.807], [5.948, 10.224, 9.319], [6.305, 4.276, 5.93], [5.329, 0.082, 6.211], [-0.045, 2.666, 10.431], [7.97, 1.132, 6.483], [10.423, 5.112, 7.715], [5.368, 7.213, 10.579], [2.025, 2.65, 15.859], [10.003, 2.676, 20.045], [5.884, 6.154, 23.706], [7.628, 0.924, 18.07], [10.096, 6.158, 20.135], [7.333, 2.675, 19.891], [7.348, 9.672, 19.919], [4.814, 9.681, 20.003], [8.646, 0.902, 21.943], [1.926, 7.899, 23.332], [4.513, 9.65, 22.232], [4.766, 1.072, 18.108], [9.76, 2.652, 22.232], [6.174, 4.381, 19.631], [5.925, 4.397, 21.75], [0.506, 1.22, 14.234], [7.637, 4.509, 15.151], [7.328, 3.976, 17.756], [8.326, 6.148, 23.758], [3.074, 9.65, 23.756], [3.398, 4.4, 21.944], [2.013, 9.627, 19.677], [0.633, 6.152, 23.704], [2.054, 2.652, 20.045], [5.884, 2.65, 23.707], [0.676, 7.898, 21.747], [3.074, 2.65, 23.76], [1.926, 4.4, 23.332], [8.325, 9.649, 23.756], [7.178, 7.899, 23.333], [2.099, 4.18, 17.987], [1.927, 0.898, 23.332], [2.058, 6.136, 19.676], [0.675, 4.4, 21.746], [4.789, 7.905, 18.032], [0.836, 7.814, 19.608], [4.766, 2.658, 20.133], [3.397, 0.901, 21.943], [8.648, 7.899, 21.943], [8.646, 4.401, 21.942], [0.795, 4.327, 16.302], [4.757, 3.352, 14.422], [9.86, 2.667, 16.27], [10.008, 9.656, 20.074], [8.325, 2.651, 23.759], [5.924, 0.892, 21.75], [3.431, 2.616, 18.586], [0.674, 0.891, 21.748], [6.094, 3.88, 16.097], [4.75, 6.03, 20.011], [7.177, 0.898, 23.334], [6.188, 7.956, 19.548], [0.632, 0.902, 16.319], [0.816, 4.491, 19.686], [0.937, 0.888, 19.726], [8.79, 2.61, 18.373], [4.512, 2.651, 22.236], [6.202, 0.895, 19.624], [3.074, 6.149, 23.757], [5.925, 7.898, 21.749], [10.072, 7.997, 18.033], [9.763, 9.651, 22.231], [7.177, 4.4, 23.334], [3.397, 7.9, 21.942], [0.634, 2.652, 23.702], [4.512, 6.152, 22.233], [5.884, 9.651, 23.705], [0.633, 9.65, 23.704], [2.143, 7.82, 17.778], [8.757, 9.679, 18.372], [5.332, 6.635, 13.128], [9.763, 6.15, 22.23], [10.379, 6.131, 15.854], [3.296, 3.481, 10.644], [9.898, 9.789, 16.157], [5.12, 5.68, 15.927], [5.193, 2.977, 11.141], [10.066, 4.429, 18.032], [2.979, 8.009, 11.404], [6.562, 1.943, 15.376], [3.007, 4.241, 12.526], [4.82, 4.065, 17.974], [2.058, 9.896, 16.112], [3.579, 6.067, 18.012], [2.116, 1.134, 17.992], [3.486, 9.715, 18.032], [7.379, 8.319, 17.84], [8.715, 2.641, 13.99], [0.867, 8.096, 15.96], [8.357, 6.228, 17.217], [7.18, 6.124, 19.419], [2.376, 2.13, 13.854], [2.22, 7.701, 13.954], [3.793, 5.695, 14.268], [10.122, 0.915, 18.172]]}, "run_times": ["melt and quench of 2 cells with the learned potential PET-MAD, 64 runs (167 atoms): 2,176 to 5,663 s each on 4 vCPUs (AMD EPYC, Intel Xeon).", "r²SCAN relaxation, 126 runs (167 atoms): 623 to 8,731 s each on 16 vCPUs (AMD EPYC, Intel Xeon).", "HSE06 single point, 4 runs (167 atoms): 1,169 to 1,828 s each on 16 vCPUs (AMD EPYC, Intel Xeon).", "r²SCAN relaxation, with no result as it passed its time limit: 21,604 s on 16 vCPUs (Intel Xeon)."]}